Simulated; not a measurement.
{"formula": "CuTe", "space_group": "Pmmn", "property": "sound speeds, the Debye temperature, and rough estimates of the thermal conductivity", "method": {"name": "Christoffel's equation for sound, starting from the crystal as relaxed in revPBE+D3", "program": "dft", "run_in": "revPBE+D3", "by_quantity": ["Debye temperature, longitudinal speed of sound, transverse speed of sound: revPBE+D3, from the elastic constants"], "in_general": "The elastic constants, from strained cells in the ground state's own method, give the speeds and the Debye temperature. Cahill's model gives the conductivity of a glass, and Slack's formula a rough one for the crystal, with no scattering calculated and the anharmonicity guessed from Poisson's ratio. In our test on 51 measured crystals, with r²SCAN's elastic constants, Slack's was typically off by a factor of 2.6, either way. The ground state's own program gives the stresses. Our own scripts fit the elastic constants to them, and apply the published formulas."}, "structure": {"origin_choice": 2, "cell": {"a": 3.087, "b": 3.968, "c": 6.629}, "sites": [["Cu", "2a", 0.25, 0.25, 0.0476], ["Te", "2b", 0.25, 0.75, 0.2954]], "relaxed_in": "revPBE+D3", "starting_structure": "a measured one from the Crystallography Open Database"}, "values": {"longitudinal_sound_speed_of_a_polycrystal_in_km/s": 3.45, "shear_sound_speed_of_a_polycrystal_in_km/s": 1.99, "Debye_mean_of_the_sound_speeds_in_km/s": 2.18, "highest_sound_speed_in_any_direction_in_km/s": 3.96, "lowest_sound_speed_in_any_direction_in_km/s": 1.69, "acoustic_impedance_of_a_polycrystal_in_MRayl": 27.0, "Debye_temperature_from_the_elastic_constants_in_K": 238, "least_lattice_thermal_conductivity_at_300_K_by_Cahill's_model_in_W/(m_K)": 0.53, "lattice_thermal_conductivity_at_300_K_by_Slack's_formula_in_W/(m_K)": null}, "notes_on_the_results": {"notes": ["Sound, from the elastic constants by the DFT code's revPBE+D3: in a polycrystal 3.45 km/s lengthwise and 1.99 in shear, from a bulk modulus of 51.6 GPa, a shear modulus of 31.1 GPa and a density of 7.82 g/cm³. Its acoustic impedance is 27.0 MRayl.", "The three waves' speeds in km/s are 3.71, 1.85 and 1.75 along a; 3.89, 2.52 and 1.85 along b; 2.85, 2.52 and 1.75 along c. Over all directions they range from 1.69 to 3.96.", "Debye temperature: 238 K, from a mean speed of 2.18 km/s, which is over the single crystal's directions and weights the slowest waves most.", "Cahill's model gives 0.53 W/(m K) at 300 K for the conductivity that its lattice would have as a glass, which is roughly the least that it could have.", "In revPBE+D3 it is a metal, whose electrons carry and scatter heat, so Slack's estimate is left out."]}, "run_times": {"this_calculation": ["revPBE+D3 relaxation in a fixed cell for the elastic constants, 6 runs (4 atoms, 5,016 k-points): from 32 s (4 steps) to 1.9 min (5 steps) on 16 vCPUs, summing to 6.0 min."]}}